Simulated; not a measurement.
{"material": "amorphous As₁₇Se₅₈Te₁₃S₁₂", "family": "infrared chalcogenide glasses", "design": {"base": "Se", "second": "S", "second_percent": 12, "third": "Te", "third_percent": 13, "fourth": "As", "fourth_percent": 17}, "nominal_atomic_percent": {"As": 17.0, "S": 12.0, "Se": 58.0, "Te": 13.0}, "method": "One cell of this glass, which learned potentials quenched from the melt and DFT then relaxed. One cell's values scatter about the glass's. The melts were cooled under a load, which was chosen to bring six trial glasses near their measured densities. So fast a quench leaves more disorder than a real glass has, and the composition may really crystallise or unmix. VASP then calculated the cells in r²SCAN+rVV10 at one k-point, without spin. A cell counts as relaxed if no force is over 0.15 eV/Å. A learned potential proposes how the ions follow a strain or a field, and directions in which it slides are pinned. That can leave one cell's modulus a fifth too high. The moduli are Voigt's averages, an upper bound. Neighbours are counted within 0.4 Å of the sum of their covalent radii but not across four-membered rings, and their means are over the atoms. The mean bond length averages each kind of bond's median. The formation energy is from the elements' crystals and molecules, whose runs had their own cutoff and k-meshes, with no correction. The electrons' responses are plain r²SCAN's. The spectrum is of independent electrons on a finer mesh, with the empty bands raised by HSE06's shift. Tauc's line is fitted where α is 100,000 to 400,000 per cm. The index is at 1550 nm, from that spectrum alone. The index leaves out the defects' absorption, below the Tauc gap or under 0.25 eV in r²SCAN. A nearly gapless cell's index can be a fifth from the others'.", "check_against_measurements": {"summary": "Against measurements on chalcogenide films and glasses, this method's mean error, and its root-mean-square error in a change, were: density 3% low and 4% (32 cases, and 1 with no value); Young's modulus 14% low and 20% (32 cases); index 7% high and 11% (18 cases); dielectric constant κ 4% high and 24% (8 cases, and 2 with no value); Tauc gap 22% low and 29% (27 cases). Over amorphous materials of all sorts, they were 1% high and 2% for 50 bond lengths, and 1% high and 13% for 53 coordination numbers. Between like materials the Tauc gap did no better than predicting no change. There were too few cases to judge dielectric constant κ. No formation energy or thermal conductivity was compared.", "properties": {"density": {"bar": "met", "least_change_taken_as_resolved": "10%"}, "Young's modulus": {"bar": "missed, with an error in a change of 20%, against a bar of 13% and 44% for predicting no change", "least_change_taken_as_resolved": "22%"}, "refractive index": {"bar": "missed, with an error in a change of 11%, against a bar of 3.5% and 22% for predicting no change", "least_change_taken_as_resolved": "13%"}, "mean bond length": {"bar": "missed, with an error in a change of 2.7% among films, against a bar of 2% and 22% for predicting no change", "least_change_taken_as_resolved": "4%"}, "mean coordination number": {"bar": "missed, with an error in a change of 13% (15% among films), against a bar of 10% and 69% for predicting no change", "least_change_taken_as_resolved": "17%"}}, "failed": {"Tauc gap, between like materials": "an error in a change of 29%, against a bar of 9% and 24% for predicting no change"}}, "atoms_in_the_cell": {"As": 18, "S": 12, "Se": 59, "Te": 13}, "density_g_per_cm3": 4.339, "youngs_modulus_gpa": 13.794, "mean_coordination": 2.216, "mean_bond_length_angstrom": 2.421, "formation_energy_ev_per_atom": 0.046, "refractive_index": 2.932, "tauc_gap_ev": 1.353, "bulk_modulus_gpa": 12.643, "shear_modulus_gpa": 5.232, "hse06_gap_between_levels_at_gamma_ev": 0.339, "failures": ["It gave no response to a field. Its gap in r²SCAN is under 0.25 eV, which is too narrow for a finite field."], "structure_from_the_learned_potential": {"cubic_cell_side_angstrom": 14.56, "positions_angstrom": {"As": [[5.875, 6.053, 3.209], [9.379, 5.14, 0.83], [4.836, 5.224, 7.441], [9.127, 3.905, 11.245], [5.55, 12.988, 13.772], [12.808, 13.792, 7.398], [13.156, 5.018, 0.173], [14.272, 8.892, 11.692], [4.588, 8.114, 14.231], [0.794, 2.979, 4.32], [1.461, 2.35, 7.376], [7.134, 10.276, 11.498], [2.12, 13.863, 13.795], [8.484, 8.324, 6.773], [8.749, 12.533, 0.011], [6.556, 2.128, 6.563], [11.661, 7.667, 7.277], [6.89, 1.938, 12.732]], "S": [[6.872, 2.638, 0.337], [1.34, 9.413, 6.691], [10.365, 9.499, 7.294], [6.02, 7.337, 5.055], [5.928, 6.379, 14.472], [3.052, 4.786, 8.598], [6.882, 0.826, 1.277], [9.535, 5.138, 3.091], [8.638, 3.305, 9.122], [13.221, 12.552, 14.243], [0.704, 6.887, 4.288], [0.079, 1.531, 9.025]], "Se": [[12.263, 9.993, 1.808], [12.111, 9.585, 10.993], [9.667, 12.617, 2.262], [3.123, 9.505, 10.785], [1.944, 1.252, 2.291], [6.731, 11.35, 0.538], [12.212, 9.029, 3.997], [12.418, 4.401, 9.245], [6.763, 4.145, 11.796], [10.054, 10.734, 13.518], [8.596, 9.011, 12.945], [6.314, 8.493, 10.116], [12.374, 3.285, 11.34], [9.299, 1.755, 12.389], [0.732, 2.181, 0.455], [4.016, 6.977, 5.942], [11.396, 13.497, 10.855], [0.348, 13.933, 8.643], [7.579, 4.334, 3.689], [0.064, 4.118, 6.541], [0.794, 7.24, 6.474], [3.298, 5.887, 11.407], [11.191, 3.651, 0.183], [13.2, 3.087, 3.305], [6.901, 10.359, 6.935], [9.106, 14.539, 7.719], [7.094, 7.553, 1.747], [7.077, 10.884, 4.649], [3.452, 11.817, 13.595], [8.05, 7.298, 8.999], [14.316, 6.981, 10.187], [3.28, 8.032, 1.747], [9.988, 6.097, 6.843], [2.894, 11.583, 2.559], [14.134, 4.065, 12.684], [2.896, 7.461, 9.597], [3.735, 3.276, 13.224], [4.796, 3.513, 5.63], [14.264, 10.555, 7.587], [10.574, 7.258, 0.844], [9.794, 1.775, 4.562], [11.785, 14.273, 14.066], [0.66, 0.891, 5.552], [6.298, 0.314, 5.045], [4.866, 14.496, 1.016], [1.049, 10.496, 10.441], [12.165, 6.963, 13.719], [9.883, 14.196, 5.503], [13.202, 11.966, 5.896], [2.046, 4.079, 0.13], [2.585, 7.041, 13.301], [8.615, 11.209, 9.868], [5.304, 1.422, 8.57], [0.865, 10.629, 3.16], [0.866, 13.784, 2.267], [0.117, 12.989, 12.695], [4.312, 9.668, 3.058], [3.017, 14.447, 11.595], [11.746, 12.237, 8.938]], "Te": [[11.931, 2.876, 5.625], [3.608, 12.286, 8.456], [11.732, 7.057, 10.028], [8.618, 9.159, 3.608], [2.401, 2.323, 11.256], [3.682, 0.27, 5.15], [6.012, 13.538, 8.644], [3.364, 12.172, 5.673], [10.608, 2.052, 8.482], [10.974, 0.236, 1.861], [0.032, 9.301, 1.116], [12.929, 6.616, 3.701], [8.773, 13.581, 10.869]]}}, "structure_relaxed_by_dft": {"cubic_cell_side_angstrom": 14.552, "positions_angstrom": {"As": [[5.729, 5.77, 2.894], [9.491, 5.011, 0.66], [5.053, 5.259, 7.095], [9.186, 3.975, 11.264], [5.554, 13.067, 14.054], [12.765, 13.774, 7.158], [13.321, 5.06, 0.228], [14.055, 9.128, 11.886], [4.253, 8.296, 13.9], [0.705, 3.384, 4.56], [1.315, 2.248, 7.583], [7.044, 10.575, 11.641], [2.18, 13.876, 13.775], [8.456, 8.312, 7.165], [8.711, 12.706, 0.278], [6.528, 2.097, 6.516], [11.678, 7.341, 7.372], [6.969, 1.889, 12.743]], "S": [[6.846, 2.68, 0.331], [1.303, 9.463, 6.62], [10.504, 9.277, 7.382], [5.914, 7.311, 4.544], [5.672, 6.491, 14.015], [3.521, 4.629, 8.473], [6.738, 0.99, 1.455], [9.407, 5.213, 2.939], [8.679, 3.223, 9.195], [13.394, 12.24, 13.853], [0.267, 7.007, 4.412], [14.353, 1.412, 9.068]], "Se": [[12.196, 10.045, 1.697], [11.894, 9.564, 11.011], [9.805, 12.716, 2.449], [2.924, 9.546, 10.226], [1.652, 0.944, 2.509], [6.73, 11.508, 0.912], [11.632, 9.182, 3.9], [12.674, 4.349, 9.476], [6.821, 4.112, 11.824], [9.943, 10.965, 13.602], [8.446, 9.252, 13.113], [6.152, 8.783, 10.347], [12.442, 3.239, 11.54], [9.419, 1.849, 12.481], [0.919, 2.116, 0.504], [4.004, 6.948, 5.603], [11.565, 13.464, 10.631], [0.283, 13.872, 8.504], [7.532, 4.235, 3.574], [0.151, 4.24, 6.783], [0.753, 7.312, 6.6], [3.27, 5.9, 11.104], [11.429, 3.577, 0.351], [13.097, 3.59, 3.522], [7.884, 10.968, 6.916], [9.108, 0.037, 7.783], [6.901, 7.077, 1.191], [7.824, 10.738, 4.563], [3.522, 11.823, 13.716], [7.974, 7.536, 9.457], [14.16, 6.905, 10.889], [3.226, 8.037, 1.529], [9.748, 6.005, 7.292], [2.663, 11.497, 2.561], [14.29, 3.917, 12.835], [2.99, 7.443, 9.21], [3.873, 3.309, 13.094], [4.832, 3.419, 5.4], [14.194, 10.625, 7.466], [10.557, 7.192, 0.682], [9.793, 1.768, 4.584], [11.768, 13.791, 13.93], [0.602, 1.128, 5.505], [6.271, 0.144, 5.137], [4.724, 0.083, 1.212], [0.715, 10.362, 10.169], [12.198, 6.863, 13.603], [9.776, 14.175, 5.533], [13.316, 12.071, 5.603], [2.317, 3.945, 0.262], [2.366, 7.094, 12.927], [8.62, 11.31, 9.984], [5.229, 1.599, 8.549], [0.93, 10.178, 3.394], [0.596, 13.61, 1.786], [0.317, 13.087, 12.468], [4.307, 9.721, 2.726], [3.195, 14.465, 11.559], [11.652, 12.21, 8.666]], "Te": [[11.719, 2.961, 5.817], [3.656, 12.469, 8.465], [11.718, 6.998, 10.115], [9.01, 8.63, 3.878], [2.441, 2.306, 11.26], [3.707, 0.077, 5.239], [6.048, 13.765, 8.848], [3.583, 11.93, 5.752], [10.676, 2.023, 8.566], [11.365, 0.073, 1.748], [14.486, 9.029, 1.339], [12.528, 6.514, 3.891], [8.98, 13.716, 10.92]]}}, "run_times": ["melt and quench on a learned NEP in LAMMPS, and an anneal on PET-MAD-S 1.6, 6 runs (98 to 102 atoms): 1,184 to 1,648 s each on 4 vCPUs (AMD EPYC).", "r²SCAN+rVV10 relaxation in VASP, 6 runs (98 to 102 atoms): 674 to 1,996 s each on 16 vCPUs (AMD EPYC, Intel Xeon).", "r²SCAN response to a field in VASP (98 atoms): 2,174 s on 16 vCPUs (AMD EPYC).", "r²SCAN+rVV10 force constants in VASP (98 atoms): 869 s on 16 vCPUs (Intel Xeon).", "r²SCAN+rVV10 elastic constants in VASP, 6 runs (98 to 102 atoms): 1,030 to 1,951 s each on 16 vCPUs (AMD EPYC, Intel Xeon).", "HSE06 levels in VASP, 4 runs (98 to 102 atoms): 215 to 310 s each on 16 vCPUs (AMD EPYC, Intel Xeon).", "r²SCAN optical spectrum in VASP, 4 runs (98 to 102 atoms): 563 to 1,067 s each on 16 vCPUs (AMD EPYC, Intel Xeon).", "r²SCAN response to a field in VASP, with no result, 3 runs: 84 to 105 s each on 16 vCPUs (AMD EPYC, Intel Xeon)."]}